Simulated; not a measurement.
{"formula": "CoGe", "space_group": "Pnma", "property": "dielectric response", "method": {"name": "r²SCAN+U (U = 2.3 eV on Co) finite displacements for the vibrations and the Born charges, by forces and Berry phases, and PBEsol+U (U = 3.32 eV on Co) perturbation theory for the electronic permittivity, at 0 K, in its magnetic order", "program": "dft", "known_error": "In our tests on magnetic insulators, nearly all with a U, PBEsol's electronic permittivity on its own structures was typically 17% above the measured one (17 crystals, whose mean errors ran from 5 to 40%), and in CrN, where it stood in as it does here, both permittivities were about 35% above those of one measured film."}, "notes": ["The indices and the reflectance, at normal incidence, hold well below the gap and above the vibrations, and the polarisability is by Clausius and Mossotti's relation. A single permittivity is a mean over directions, and the single index and the reflectance follow from the mean electronic permittivity. The principal indices are listed lowest first, and the birefringence is their spread.", "Tensors have x along a and y in the plane of a and b, and a Born tensor is that of the atom at its site's listed position, with a row for each direction of the field.", "The listed frequencies are harmonic, at Γ and transverse, with each degenerate set given once. Stability away from Γ wasn't calculated.", "The remaining notes are on the crystal's structure and ground state.", "r²SCAN can choose the wrong magnetic order, or give one to a crystal that really has none."], "caution": "Some of these results are doubtful; see the notes after them.", "structure": {"cell": {"a": 5.471, "b": 3.121, "c": 6.116}, "sites": [["Co", "4c", 0.0026, 0.25, 0.1984], ["Ge", "4c", 0.1947, 0.25, 0.5659]], "relaxed_in": "r²SCAN", "starting_structure": "a calculated one from the Alexandria database"}, "values": {"static_permittivity": 44.6, "electronic_permittivity": 31.6, "ionic_permittivity": 13.1, "refractive_index": 5.62, "principal_refractive_indices": [5.196, 5.659, 5.97], "birefringence": 0.774, "reflectance_below_the_gap": 0.487, "electronic_polarisability_Å3_per_formula_unit": 5.96, "static_permittivity_tensor": [[39.3, 0, 0], [0, 51.4, 0], [0, 0, 43.2]], "electronic_permittivity_tensor": [[27.0, 0, 0], [0, 35.6, 0], [0, 0, 32.0]], "born_charges_e": [{"site": "Co", "mean": -3.68, "tensor": [[-3.71, 0, 0.06], [0, -3.77, 0], [0.07, 0, -3.57]]}, {"site": "Ge", "mean": 3.68, "tensor": [[3.71, 0, -0.14], [0, 3.77, 0], [-0.2, 0, 3.57]]}], "infrared_active_frequencies_cm-1": [160, 182, 203, 223, 261, 262, 274], "permittivity_that_each_adds": [0.73, 0.37, 0.46, 5.25, 3.27, 1.23, 1.75], "other_optical_frequencies_cm-1": [119, 146, 156, 160, 167, 181, 192, 197, 204, 224, 224, 235, 280, 283], "highest_polar_longitudinal_frequency_cm-1": 307}, "ground_state": {"method": "r²SCAN", "program": "dft", "energy_above_hull_meV_per_atom": 0, "magnetic_order": "antiferromagnetic"}, "notes_on_the_results": {"notes": ["In r²SCAN the gap is under 0.3 eV, so the crystal was relaxed again in r²SCAN+U, with a U of 2.3 eV on Co. These results are for that crystal, and the structure that is given is the one from which it began. The new cell is 5.0% larger, and its gap on the k-mesh is 0.43 eV.", "Perturbation theory here doesn't take r²SCAN with spin, so the electronic permittivity is PBEsol+U's, on the same structure. HSE06 gave no electronic permittivity. The response to a field didn't converge with the k-points of our usual mesh, and no finer one was run. So PBEsol stood in for HSE06, with a U of 3.32 eV on Co. In our tests PBEsol+U's value was 8 to 34% above HSE06's in seven magnets, and 81% in one with a narrow gap, so it doesn't compare well with another crystal's in HSE06.", "Of the 13.1 that the ions add to the mean permittivity, 5.25 comes from the vibration at 223 cm⁻¹ (kinetic energy 55% Co and 45% Ge), 3.27 from that at 261 cm⁻¹ (51% Ge and 49% Co) and 1.75 from that at 274 cm⁻¹ (55% Co and 45% Ge). The lowest vibration that adds 0.1 or more is at 160 cm⁻¹ (83% Ge and 17% Co), and adds 0.73. The polar vibrations' mean frequency, weighted by what each adds and taken over inverse squares, is 231 cm⁻¹.", "The lowest optical vibration's kinetic energy is 60% Ge and 40% Co, and the highest one's 69% Co and 31% Ge.", "With so narrow a gap the electronic permittivity can be far off.", "The structure's symmetry forbids piezoelectricity.", "A comparison in PBEsol, with a U of 3.32 eV on Co, on the crystal relaxed again, gave no result. In PBEsol+U the least direct gap is only 0.15 eV, under our limit of 0.3 eV, below which the response to a field may not be converged. That relaxation, and any run in PBEsol with phonons or Berry phases, count in this record's times, but not in its values.", "The remaining notes are on the crystal's structure and ground state.", "Calculated moments can open a gap as narrow as this crystal's in one that is really a metal, as r²SCAN's do in TaSe₂, though a real gap may also be wider."]}, "run_times": {"this_property": ["r²SCAN+U single point, 6 runs (8 atoms, spin-polarised): from 9 s (54 k-points, light settings) to 43 s (384 k-points) on 4 vCPUs (AMD EPYC), summing to 2.2 min.", "r²SCAN+U search for the lowest filling of the orbitals, 2 runs (8 atoms, 45 k-points, spin-polarised, light settings): 20 to 42 s each on 4 vCPUs (AMD EPYC).", "r²SCAN+U relaxation (8 atoms, 168 k-points, spin-polarised, 6 steps): 18 s on 16 vCPUs (AMD EPYC).", "r²SCAN+U single point with band energies (8 atoms, 360 k-points, bands at 206 k-points, spin-polarised): 28 s on 16 vCPUs (AMD EPYC).", "r²SCAN+U single point with band energies, 2 runs (8 atoms, 360 k-points, spin-polarised): 38 s (bands at 31 k-points) and 42 s (bands at 47 k-points) on 4 vCPUs (AMD EPYC).", "r²SCAN+U finite-difference Γ-point phonons with their ground state (8 atoms, 224 k-points, spin-polarised): 7.8 min on 16 vCPUs (AMD EPYC).", "r²SCAN+U single point with Berry-phase polarisation, 9 runs (8 atoms, 504 k-points, spin-polarised): 71 s to 3.1 min each on 16 vCPUs (AMD EPYC), summing to 21 min.", "HSE06 single point (8 atoms, 72 k-points, spin-polarised): 3.0 min on 16 vCPUs (AMD EPYC).", "HSE06 DFPT permittivity and Born charges with their ground state (8 atoms, 72 k-points, spin-polarised): 43 min on 16 vCPUs (AMD EPYC).", "PBEsol+U single point, 15 runs (8 atoms, spin-polarised): from 7 s (54 k-points, light settings) to 31 s (384 k-points) on 4 vCPUs (AMD EPYC), summing to 3.3 min.", "PBEsol+U search for the lowest filling of the orbitals, 3 runs (8 atoms, 45 k-points, spin-polarised, light settings): 9 to 21 s each on 4 vCPUs (AMD EPYC), summing to 39 s.", "PBEsol+U single point with band energies, 2 runs (8 atoms, 360 k-points, spin-polarised): 20 s (bands at 228 k-points) and 22 s (bands at 206 k-points) on 16 vCPUs (AMD EPYC).", "PBEsol+U single point with band energies, 3 runs (8 atoms, 360 k-points, spin-polarised): from 21 s (bands at 15 k-points) to 26 s (bands at 20 k-points) on 4 vCPUs (AMD EPYC), summing to 71 s.", "PBEsol+U DFPT permittivity and Born charges with their ground state (8 atoms, 360 k-points, 4,032-point k-mesh for the field's response in a reduced basis, spin-polarised): 15 min on 32 vCPUs (AMD EPYC).", "PBEsol+U relaxation (8 atoms, 168 k-points, spin-polarised, 7 steps): 29 s on 4 vCPUs (AMD EPYC).", "Together these used 29 vCPU-hours."]}}